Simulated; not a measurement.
{"formula": "ScMg2Au2Zn2", "space_group": "R-3m", "property": "Mössbauer parameters", "of": {"nucleus": "197Au"}, "method": {"name": "r²SCAN", "program": "dft", "known_error": "Those of linear gold(I) were 11 to 38% too small, and those of square-planar gold(III) up to 1.9 mm/s off, most of all where the measured one is near zero."}, "notes": ["Spin–orbit coupling is left out, which can move the gradients at and beside Au. In our tests it moved some heavy elements' by next to nothing, and Bi's in Bi₂Se₃ by over half.", "The line was fitted to shifts from −1.47 to +2.45 mm/s, so one outside that range may be further off."], "values": {"sites": {"Au": {"isomer_shift_mm_per_s": null, "quadrupole_splitting_mm_per_s": 2.49, "Vzz_1e21_V_per_m2": 23.5, "asymmetry": 0, "Vzz_axis": "along c (towards a neighbouring Mg)"}}}, "structure": {"cell": {"a": 4.491, "c": 21.793}, "sites": [["Sc", "3a", 0, 0, 0], ["Mg", "6c", 0, 0, 0.1327], ["Au", "6c", 0, 0, 0.26], ["Zn", "6c", 0, 0, 0.3966]], "relaxed_in": "r²SCAN", "starting_structure": "a calculated one from the Alexandria database"}, "ground_state": {"method": "r²SCAN", "program": "dft", "energy_above_hull_meV_per_atom": 34, "magnetic_order": "none"}, "notes_on_the_results": {"notes": ["The parameters are for atoms at rest. Velocities are for the γ ray of 77.3 keV. The splitting has the sign of eQVzz, for the ground level's tabulated quadrupole moment Q of +547 mb (Stone, IAEA, INDC(NDS)-0833, 2021).", "At Au the isomer shift comes out as +4.53 mm/s.", "By Löwdin's projections in the DFT code, Au's d orbitals hold 9.72 electrons, and dxy + dx²−y² − (dxz + dyz)/2 − dz² is −0.02, with z along the axis of Vzz. These counts move charge from anions to cations, so they compare only between sites with like neighbours, and to about 0.03 electron. A positive imbalance makes Vzz more positive, but uneven p orbitals, which aren't counted, often outweigh it.", "The isomer shift is against a source in Pt, from the density at the nucleus by a straight line that is fitted to the measured shifts of 12 sites. It misses those by nearly a fifth of their range, so the shift isn't given as a value."]}, "run_times": {"this_property": ["r²SCAN single point with electric field gradients (7 atoms, 2,916 k-points): 1.7 min on 4 vCPUs (Intel Xeon).", "r²SCAN single point with electric field gradients on a coarser k-mesh as a check (7 atoms, 1,372 k-points): 43 s on 4 vCPUs (Intel Xeon).", "r²SCAN single point (7 atoms, 864 k-points): 14 s on 4 vCPUs (AMD EPYC).", "Together these used 10 vCPU-minutes."]}}